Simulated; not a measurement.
{"formula": "Ba2SnAsP", "space_group": "P2_1/m", "property": "band gap under pressure", "method": {"name": "r²SCAN+rVV10, from cells of slightly less and more volume with the shape and atoms relaxed, at 0 K", "program": "dft", "known_error": "In our tests of r²SCAN on nine mostly stiff crystals without moments, the gap's dE/d ln V was on average 1.0 eV from the measured one and its dE/dP 7 meV per GPa, though a soft crystal's error per GPa can be many times that."}, "notes": ["The slopes leave out spin–orbit coupling, which can change them."], "caution": "The crystal's structure or ground state is in some doubt; see the notes after the results.", "structure": {"cell": {"a": 8.172, "b": 4.333, "c": 9.141, "beta": 89.96}, "sites": [["Ba", "2e", 0.2142, 0.25, 0.4702], ["Ba", "2e", 0.2402, 0.25, 0.9947], ["Sn", "2e", 0.5792, 0.25, 0.3086], ["As", "2e", 0.8973, 0.25, 0.2513], ["P", "2e", 0.5718, 0.25, 0.8017]], "relaxed_in": "r²SCAN+rVV10", "starting_structure": "a calculated one from the Alexandria database"}, "values": {"gap_slope_with_pressure_meV_per_GPa": 47.8, "gap_slope_with_log_volume_eV": -1.62, "least_direct_gap_slope_with_log_volume_eV": -1.79, "hydrostatic_bulk_modulus_GPa": 33.8}, "ground_state": {"method": "r²SCAN+rVV10", "program": "dft", "energy_above_hull_meV_per_atom": 92, "band_gap_eV": 0.19, "band_gap_with_spin_orbit_eV": 0.19, "magnetic_order": "none"}, "notes_on_the_results": {"notes": ["With 1% less and more volume (steps of 0.01 in ln V), and the shape and atoms relaxed, the pressure changes by +0.35 and −0.32 GPa, which is a bulk modulus of 33.8 GPa. Each 1% of volume changes a by 0.31%, b by 0.36% and c by 0.33%, and the angles too.", "The r²SCAN+rVV10 gap changes by +17 meV when squeezed and by −16 meV when stretched, so dE/d ln V is −1.62 eV and dE/dP is 47.8 meV per GPa.", "The least direct gap changes by +19 meV when squeezed and by −17 meV when stretched, so its dE/d ln V is −1.79 eV and its dE/dP is 52.9 meV per GPa.", "The remaining notes are on the crystal's structure and ground state.", "The crystal's relaxation moved far from the starting structure.", "In r²SCAN+rVV10, a gap as narrow as this crystal's is often half the real one, or less."]}, "run_times": {"this_property": ["r²SCAN+rVV10 relaxation in a fixed cell, 9 runs (10 atoms, 126 k-points): from 10 s (1 step) to 35 s (5 steps) on 16 vCPUs (Intel Xeon), summing to 3.2 min.", "r²SCAN+rVV10 single point with band energies, 3 runs (10 atoms, 72 k-points, bands at 129 k-points): 20 to 25 s each on 16 vCPUs (Intel Xeon), summing to 66 s.", "Together these used 69 vCPU-minutes."]}}